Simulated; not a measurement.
{"formula": "YScAu6", "space_group": "C2/m", "property": "electric field gradients and quadrupole couplings", "method": {"name": "r²SCAN", "program": "dft", "known_error": "These runs use's own PAW data, which differ from the ground state's."}, "notes": ["The gradients are for atoms at rest. Vzz is the tensor's principal value of largest size. A coupling is the size of eQVzz/h, for the isotope's tabulated quadrupole moment Q (Stone, IAEA, INDC(NDS)-0833, 2021). A site's number counts its element's sites in the structure's order.", "Spin–orbit coupling is left out, which can move the gradients at and beside Au. In our tests it moved some heavy elements' by next to nothing, and Bi's in Bi₂Se₃ by over half."], "caution": "Some of these results are doubtful; see the notes after them.", "values": {"sites": {"Y": {"Vzz_1e21_V_per_m2": 2.27, "asymmetry": 0.48}, "Sc": {"Vzz_1e21_V_per_m2": -0.63, "asymmetry": 0.27, "isotope": "45Sc", "quadrupole_coupling_size_MHz": 3.35, "highest_NQR_line_MHz": 0.713}, "Au1": {"Vzz_1e21_V_per_m2": 4.82, "asymmetry": 0.87, "Vzz_axis": "at 29° to its shortest bond (to Sc)", "isotope": "197Au", "quadrupole_coupling_size_MHz": 63.7, "highest_NQR_line_MHz": 35.6}, "Au2": {"Vzz_1e21_V_per_m2": -2.4, "asymmetry": 0.75, "Vzz_axis": "along a", "isotope": "197Au", "quadrupole_coupling_size_MHz": 31.7, "highest_NQR_line_MHz": 17.3}, "Au3": {"Vzz_1e21_V_per_m2": -8.14, "asymmetry": 0.1, "Vzz_axis": "at 52° to its shortest bond (to Au)", "isotope": "197Au", "quadrupole_coupling_size_MHz": 108, "highest_NQR_line_MHz": 53.9}}}, "structure": {"cell": {"a": 9.077, "b": 4.359, "c": 8.706, "beta": 118.35}, "sites": [["Y", "2a", 0, 0, 0], ["Sc", "2c", 0, 0, 0.5], ["Au", "4i", 0.2467, 0, 0.8607], ["Au", "4i", 0.2524, 0, 0.3844], ["Au", "4i", 0.4935, 0, 0.2522]], "relaxed_in": "r²SCAN", "starting_structure": "a calculated one from the Alexandria database"}, "ground_state": {"method": "r²SCAN", "program": "dft", "energy_above_hull_meV_per_atom": 58, "magnetic_order": "none"}, "notes_on_the_results": {"notes": ["At Au2, a coarser mesh of k-points changes the gradient by 6%.", "By Löwdin's projections in the DFT code, Au1's d orbitals hold 9.66 electrons, and dxy + dx²−y² − (dxz + dyz)/2 − dz² is −0.01, with z along the axis of Vzz; Au2's d orbitals hold 9.68 electrons, and dxy + dx²−y² − (dxz + dyz)/2 − dz² is +0.01, with z along the axis of Vzz; Au3's d orbitals hold 9.70 electrons, and dxy + dx²−y² − (dxz + dyz)/2 − dz² is −0.03, with z along the axis of Vzz. These counts move charge from anions to cations, so they compare only between sites with like neighbours, and to about 0.03 electron. A positive imbalance makes Vzz more positive, but uneven p orbitals, which aren't counted, often outweigh it.", "The gradient at Au1, Au2 and Au3 is less sure than the known error says. Those of linear gold(I) were 11 to 38% too small, and those of square-planar gold(III) up to 1.9 mm/s off, most of all where the measured one is near zero.", "At Y and Sc, a coarser mesh of k-points may change the gradient by up to a quarter, or by 0.04 × 10²¹ V/m² where it is small.", "Where the asymmetry is near 1, Vzz's sign and axis say little.", "The remaining notes are on the crystal's structure and ground state.", "Another structure of this formula, one from OQMD in space group Pmm2, lies 45 meV per atom below the crystal."]}, "run_times": {"this_property": ["r²SCAN single point with electric field gradients (8 atoms, 2,688 k-points): 3.0 min on 16 vCPUs (Intel Xeon).", "r²SCAN single point with electric field gradients on a coarser k-mesh as a check (8 atoms, 1,200 k-points): 2.0 min on 4 vCPUs (Intel Xeon).", "r²SCAN single point (8 atoms, 576 k-points): 12 s on 16 vCPUs (AMD EPYC).", "Together these used 59 vCPU-minutes."]}}